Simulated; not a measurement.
{"formula": "C26H40P2", "space_group": "P-1", "property": "electric field gradients and quadrupole couplings", "method": {"name": "r²SCAN+rVV10", "program": "dft", "known_error": "In our tests on 74 crystals, 83 quadrupole couplings of various elements lay typically 10% from the measured ones, and within 25% four times in five, though small ones can be far off."}, "notes": ["The gradients are for atoms at rest. Vzz is the tensor's principal value of largest size. A coupling is the size of eQVzz/h, for the isotope's tabulated quadrupole moment Q (Stone, IAEA, INDC(NDS)-0833, 2021). A site's number counts its element's sites in the structure's order.", "Our tests had no ²H. Where water or a CH₃, NH₃ or NH₄ group turns, a measured coupling is an average, and can be far smaller.", "The remaining notes are on the crystal's structure and ground state.", "In a crystal of molecules, the gap in r²SCAN+rVV10 was typically 35 to 45% narrower than by G₀W₀ in our tests."], "structure": {"cell": {"a": 6.923, "b": 7.146, "c": 12.605, "alpha": 89.74, "beta": 77.59, "gamma": 73.47}, "sites": [["C", "2i", 0.0149, 0.1997, 0.1021], ["C", "2i", 0.0376, 0.7532, 0.7865], ["C", "2i", 0.1081, 0.6939, 0.9638], ["C", "2i", 0.1643, 0.7901, 0.4545], ["C", "2i", 0.2131, 0.6011, 0.7425], ["C", "2i", 0.2789, 0.4358, 0.3893], ["C", "2i", 0.2864, 0.5422, 0.9204], ["C", "2i", 0.3323, 0.1156, 0.6612], ["C", "2i", 0.3414, 0.4946, 0.8075], ["C", "2i", 0.3425, 0.6232, 0.3915], ["C", "2i", 0.4229, 0.0101, 0.8389], ["C", "2i", 0.4202, 0.4455, 0.9961], ["C", "2i", 0.495, 0.0874, 0.7289], ["H", "2i", 0.0567, 0.1636, 0.2659], ["H", "2i", 0.0391, 0.8324, 0.4111], ["H", "2i", 0.0687, 0.7292, 0.051], ["H", "2i", 0.1006, 0.7461, 0.5346], ["H", "2i", 0.1496, 0.0791, 0.0671], ["H", "2i", 0.1533, 0.4553, 0.3466], ["H", "2i", 0.1895, 0.2259, 0.7009], ["H", "2i", 0.2125, 0.9193, 0.4673], ["H", "2i", 0.2239, 0.3969, 0.4722], ["H", "2i", 0.2524, 0.5665, 0.6554], ["H", "2i", 0.2849, 0.1166, 0.8863], ["H", "2i", 0.2939, -0.0213, 0.653], ["H", "2i", 0.3239, 0.4462, 0.0773], ["H", "2i", 0.383, 0.8752, 0.8279], ["H", "2i", 0.3846, 0.1594, 0.5794], ["H", "2i", 0.3633, 0.0212, 0.3144], ["H", "2i", 0.4073, 0.3132, 0.348], ["H", "2i", 0.4724, 0.5986, 0.4317], ["H", "2i", 0.4582, 0.0207, 0.1136], ["H", "2i", 0.5028, 0.2932, 0.9692], ["P", "2i", 0.4146, 0.6954, 0.2499]], "relaxed_in": "r²SCAN+rVV10", "starting_structure": "a measured one from the Crystallography Open Database"}, "values": {"sites": {"C1": {"Vzz_1e21_V_per_m2": 3.09, "asymmetry": 0.16}, "C2": {"Vzz_1e21_V_per_m2": 2.73, "asymmetry": 0.23}, "C3": {"Vzz_1e21_V_per_m2": 2.78, "asymmetry": 0.2}, "C4": {"Vzz_1e21_V_per_m2": 0.61, "asymmetry": 0.22}, "C5": {"Vzz_1e21_V_per_m2": 2.82, "asymmetry": 0.15}, "C6": {"Vzz_1e21_V_per_m2": 0.66, "asymmetry": 0.28}, "C7": {"Vzz_1e21_V_per_m2": 3.11, "asymmetry": 0.17}, "C8": {"Vzz_1e21_V_per_m2": 0.54, "asymmetry": 0.26}, "C9": {"Vzz_1e21_V_per_m2": 2.29, "asymmetry": 0.35}, "C10": {"Vzz_1e21_V_per_m2": -0.35, "asymmetry": 0.12}, "C11": {"Vzz_1e21_V_per_m2": 0.74, "asymmetry": 0.32}, "C12": {"Vzz_1e21_V_per_m2": -0.87, "asymmetry": 0.73}, "C13": {"Vzz_1e21_V_per_m2": 0.47, "asymmetry": 0.69}, "H1": {"Vzz_1e21_V_per_m2": 2.9, "asymmetry": 0.07, "Vzz_axis": "towards a neighbouring C", "isotope": "2H", "quadrupole_coupling_size_MHz": 0.201, "highest_NQR_line_MHz": 0.154}, "H2": {"Vzz_1e21_V_per_m2": 2.76, "asymmetry": 0.03, "Vzz_axis": "towards a neighbouring C", "isotope": "2H", "quadrupole_coupling_size_MHz": 0.191, "highest_NQR_line_MHz": 0.145}, "H3": {"Vzz_1e21_V_per_m2": 2.83, "asymmetry": 0.07, "Vzz_axis": "towards a neighbouring C", "isotope": "2H", "quadrupole_coupling_size_MHz": 0.195, "highest_NQR_line_MHz": 0.15}, "H4": {"Vzz_1e21_V_per_m2": 2.8, "asymmetry": 0.03, "Vzz_axis": "towards a neighbouring C", "isotope": "2H", "quadrupole_coupling_size_MHz": 0.194, "highest_NQR_line_MHz": 0.147}, "H5": {"Vzz_1e21_V_per_m2": 2.89, "asymmetry": 0.06, "Vzz_axis": "towards a neighbouring C", "isotope": "2H", "quadrupole_coupling_size_MHz": 0.2, "highest_NQR_line_MHz": 0.153}, "H6": {"Vzz_1e21_V_per_m2": 2.75, "asymmetry": 0.03, "Vzz_axis": "towards a neighbouring C", "isotope": "2H", "quadrupole_coupling_size_MHz": 0.19, "highest_NQR_line_MHz": 0.144}, "H7": {"Vzz_1e21_V_per_m2": 2.75, "asymmetry": 0.03, "Vzz_axis": "towards a neighbouring C", "isotope": "2H", "quadrupole_coupling_size_MHz": 0.19, "highest_NQR_line_MHz": 0.144}, "H8": {"Vzz_1e21_V_per_m2": 2.82, "asymmetry": 0.03, "Vzz_axis": "towards a neighbouring C", "isotope": "2H", "quadrupole_coupling_size_MHz": 0.195, "highest_NQR_line_MHz": 0.148}, "H9": {"Vzz_1e21_V_per_m2": 2.77, "asymmetry": 0.03, "Vzz_axis": "towards a neighbouring C", "isotope": "2H", "quadrupole_coupling_size_MHz": 0.192, "highest_NQR_line_MHz": 0.145}, "H10": {"Vzz_1e21_V_per_m2": 2.9, "asymmetry": 0.07, "Vzz_axis": "towards a neighbouring C", "isotope": "2H", "quadrupole_coupling_size_MHz": 0.2, "highest_NQR_line_MHz": 0.154}, "H11": {"Vzz_1e21_V_per_m2": 2.79, "asymmetry": 0.03, "Vzz_axis": "towards a neighbouring C", "isotope": "2H", "quadrupole_coupling_size_MHz": 0.193, "highest_NQR_line_MHz": 0.146}, "H12": {"Vzz_1e21_V_per_m2": 2.76, "asymmetry": 0.03, "Vzz_axis": "towards a neighbouring C", "isotope": "2H", "quadrupole_coupling_size_MHz": 0.19, "highest_NQR_line_MHz": 0.144}, "H13": {"Vzz_1e21_V_per_m2": 2.7, "asymmetry": 0.03, "Vzz_axis": "towards a neighbouring C", "isotope": "2H", "quadrupole_coupling_size_MHz": 0.187, "highest_NQR_line_MHz": 0.142}, "H14": {"Vzz_1e21_V_per_m2": 2.77, "asymmetry": 0.03, "Vzz_axis": "towards a neighbouring C", "isotope": "2H", "quadrupole_coupling_size_MHz": 0.191, "highest_NQR_line_MHz": 0.145}, "H15": {"Vzz_1e21_V_per_m2": 2.81, "asymmetry": 0.03, "Vzz_axis": "towards a neighbouring C", "isotope": "2H", "quadrupole_coupling_size_MHz": 0.194, "highest_NQR_line_MHz": 0.147}, "H16": {"Vzz_1e21_V_per_m2": 2.72, "asymmetry": 0.01, "Vzz_axis": "towards a neighbouring C", "isotope": "2H", "quadrupole_coupling_size_MHz": 0.188, "highest_NQR_line_MHz": 0.142}, "H17": {"Vzz_1e21_V_per_m2": 2.81, "asymmetry": 0.03, "Vzz_axis": "towards a neighbouring C", "isotope": "2H", "quadrupole_coupling_size_MHz": 0.194, "highest_NQR_line_MHz": 0.147}, "H18": {"Vzz_1e21_V_per_m2": 2.74, "asymmetry": 0.03, "Vzz_axis": "towards a neighbouring C", "isotope": "2H", "quadrupole_coupling_size_MHz": 0.189, "highest_NQR_line_MHz": 0.143}, "H19": {"Vzz_1e21_V_per_m2": 2.83, "asymmetry": 0.03, "Vzz_axis": "towards a neighbouring C", "isotope": "2H", "quadrupole_coupling_size_MHz": 0.195, "highest_NQR_line_MHz": 0.148}, "H20": {"Vzz_1e21_V_per_m2": 2.76, "asymmetry": 0.04, "Vzz_axis": "towards a neighbouring C", "isotope": "2H", "quadrupole_coupling_size_MHz": 0.191, "highest_NQR_line_MHz": 0.145}, "P": {"Vzz_1e21_V_per_m2": -12.4, "asymmetry": 0.14}}}, "ground_state": {"method": "r²SCAN+rVV10", "program": "dft", "energy_above_hull_meV_per_atom": 87, "magnetic_order": "none"}, "run_times": {"this_property": ["r²SCAN+rVV10 single point with electric field gradients (68 atoms, 80 k-points): 12 s on 16 vCPUs (AMD EPYC)."]}}